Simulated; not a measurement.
{"formula": "BaNiAl4", "space_group": "Cmcm", "property": "Bader charges", "method": {"name": "r²SCAN, with Bader's analysis of the density", "program": "our DFT code", "known_error": "In our tests on over 100 crystals, our DFT code's and VASP's mean charges of an element differed by 0.01 e in the median, and by about 0.3 e at most, in perchlorates, where our DFT code's match a calculation with all the electrons."}, "notes": ["Sites are numbered by element in the order of the structure's list, and are given only where an element's atoms differ by 0.05 e or more.", "A Bader charge is not an oxidation state: in a salt it's usually smaller, and in an alloy it also counts how the atoms share the space.", "Our own script averages the atoms' charges, and gives any maximum of the density on a bond between two like atoms of a non-metal or metalloid to those atoms.", "Electrons between the atoms, as in an electride, count as an atom's unless the density has a maximum there."], "structure": {"cell": {"a": 4.197, "b": 16.809, "c": 6.861}, "sites": [["Ba", "4c", 0, 0.3847, 0.25], ["Ni", "4c", 0, 0.7238, 0.25], ["Al", "4a", 0, 0, 0], ["Al", "4c", 0, 0.5847, 0.25], ["Al", "8f", 0, 0.1991, 0.0596]], "relaxed_in": "r²SCAN", "starting_structure": "a guess, made by putting other elements into a known structure and scaling its cell"}, "values": {"mean_charges_e": {"Ba": 0.96, "Ni": -3.02, "Al": 0.51}, "charges_of_unlike_sites_e": {"Al1": -0.38, "Al2": 0.44, "Al3": 1.0}, "mean_basin_volumes_Å3": {"Ba": 24.4, "Ni": 27.3, "Al": 17.3}}, "ground_state": {"method": "r²SCAN", "program": "our DFT code", "energy_above_hull_meV_per_atom": 177, "magnetic_order": "none"}, "notes_on_the_results": {"notes": ["The remaining notes are on the crystal's structure and ground state.", "Another structure of this formula, one from Alexandria in space group Pmma, lies 154 meV per atom below the crystal."]}, "run_times": {"this_property": ["Our DFT code, r²SCAN single point with Bader charges (12 atoms, 360 k-points): 47 s on 4 vCPUs (Intel Xeon)."]}}